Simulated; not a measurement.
{"formula": "LiTaTeO6", "space_group": "R3", "property": "Bader charges", "method": {"name": "r²SCAN, with Bader's analysis of the density", "program": "our DFT code", "known_error": "In our tests on over 100 crystals, our DFT code's and VASP's mean charges of an element differed by 0.01 e in the median, and by about 0.3 e at most, in perchlorates, where our DFT code's match a calculation with all the electrons."}, "notes": ["A Bader charge is not an oxidation state: in a salt it's usually smaller, and in an alloy it also counts how the atoms share the space.", "Our own script averages the atoms' charges, and gives any maximum of the density on a bond between two like atoms of a non-metal or metalloid to those atoms.", "The values leave out spin–orbit coupling.", "The remaining notes are on the crystal's structure and ground state.", "In a wide-gap oxide of Ti, V, Nb, Ta, Mo or W, the gap in r²SCAN is typically 0 to 15% below the measured edge of absorption, by our tests."], "structure": {"cell": {"a": 5.124, "c": 13.428}, "sites": [["Li", "3a", 0, 0, 0], ["Ta", "3a", 0, 0, 0.28], ["Te", "3a", 0, 0, 0.7807], ["O", "9b", 0.0137, 0.4064, 0.536], ["O", "9b", 0.0458, 0.7065, 0.3691]], "relaxed_in": "r²SCAN", "starting_structure": "a calculated one, made by putting other elements into a structure from the Materials Project or the Crystallography Open Database and relaxing it with the learned potential PET-OMat"}, "values": {"mean_charges_e": {"Li": 0.91, "Ta": 3.09, "Te": 3.58, "O": -1.26}, "mean_basin_volumes_Å3": {"Li": 3.0, "Ta": 9.0, "Te": 8.2, "O": 13.6}}, "ground_state": {"method": "r²SCAN", "program": "our DFT code", "energy_above_hull_meV_per_atom": 0, "magnetic_order": "none"}, "run_times": {"this_property": ["Our DFT code, r²SCAN single point with Bader charges (9 atoms, 432 k-points): 21 s on 4 vCPUs (Intel Xeon)."]}}